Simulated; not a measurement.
{"title": "Later ligand exchange, on amorphous SiO₂ with 4.1 OH per nm²: first AsCl₃ binds at O–H and loses Cl as HCl; and in this step the grafted group loses Cl as HCl to another O–H", "sort": "later ligand exchange", "process": "Steps of this sort occur in a precursor's half-cycle of atomic layer deposition. These molecules and this surface are one of many combinations that were calculated for comparison, and need not be a working process.", "equation": "O–H* + O–AsCl₂* → (O)₂AsCl* + HCl", "notation": "A star marks what is bound to the surface. The atoms before a grafted atom count the surface's hydrogens that its ligands have taken, and it may be bonded to more.", "surface": "amorphous SiO₂ with 4.1 OH per nm², carrying the product of O–H* + AsCl₃ → O–AsCl₂* + HCl. Its As atom is bonded to one O of the face's own", "molecules": ["AsCl₃, arsenic trichloride", "HCl, hydrogen chloride"], "series": [{"series": "on amorphous SiO₂ with 4.1 OH per nm²: first MCl₃ binds at O–H and loses Cl as HCl; and in this step the grafted group loses Cl as HCl to another O–H", "what_changes": "the central atom M", "here": "As"}, {"series": "on amorphous SiO₂ with 4.1 OH per nm²: first AsL₃ binds at O–H and loses L as HL; and in this step the grafted group loses L as HL to another O–H", "what_changes": "the ligand L", "here": "Cl"}], "method": {"slab": "The slab was cut from a glass that the learned potential PET-MAD-S 1.6 quenched from the melt, and that r²SCAN+rVV10 relaxed to zero stress. Its lower part is held, and the cut bonds there are capped with H or OH. That potential chose which silanols to condense, and annealed the top, and r²SCAN+rVV10 then chose among several forms. This is one patch of 1.5 nm² of one glass, whose sites differ from each other and from other patches'. It has strained small rings, and hollows about 5 Å deep. The first exchange was kept to silanols with another Si's within 3.2 Å, so that a second is in reach. For this record DFT relaxed all but the 34 held atoms of the slab's 103 (Si₂₉AsH₁₁O₆₀Cl₂), in a periodic cell of 12.05 by 12.04 Å at 91° (1.45 nm²) that is 25 Å high. Any DFT that went into making the slab beforehand, as for its lattice constants, was done in our DFT code, another plane-wave PAW code.", "dft": "Plane-wave PAW DFT in VASP 6.6.1, with a cutoff of 500 eV, the Γ point alone, Gaussian smearing of 0.01 eV and a dipole correction. Each gas is one molecule in a box, at the same cutoff. The PAW datasets are VASP's As_d, Cl_h, H_GW, O_GW_new and Si, whose projectors are applied in real space on slabs. Structures were converged on r²SCAN+rVV10's own forces, to 0.03 eV/Å unless a doubt says otherwise, by our optimiser, in which a learned potential only chooses the next point. Each energy is then a single point from a fresh start, with its total moment held at a whole number. Where a closed shell on a slab had orbitals that polarise easily, or a narrow gap, a start with opposed moments was tried too, and a triplet if that won, if the gap was narrow or, in r²SCAN+rVV10, if one atom had filled and empty levels close together. A molecule with a small gap was tried at other total moments. Other methods began from r²SCAN+rVV10's moments, and on a slab kept an open shell's total. The lowest state is given, and that search can miss a lower one. The values in HSE06-D3(BJ), rev-vdW-DF2 and RPBE are such single points on r²SCAN+rVV10's structures, and not those methods' own minima or saddles. RPBE has no dispersion term, so can put a state that dispersion binds, as it does a large adsorbed molecule, far too high. Short launches in RPBE start each run, seed its spins, and print the charges of r²SCAN+rVV10's orbitals, which they then hold still. Their energies and forces, of which VASP can warn, aren't used.", "search": "Paths were searched with the potential PET-MAD (PET-MAD-S 1.6, learned from r²SCAN without spin), with D3(BJ) added. From 4 choices of reacting atoms it relaxed 217 poses with the bonds half made, tried to climb from 30 of them to saddles, and drove the bonds from 20 other starts, and found 32 paths, repeats included. A second learned potential made 152 further searches for saddles. 8 of the lowest paths were then tried in DFT. The record gives one that runs downhill from the gas if there is one, and otherwise the lowest, preferring those without side reactions. Each saddle has a negative curvature in DFT, and was followed down on both sides. A lower path, or another reaction altogether, may exist.", "clusters": "A value “on a cluster” is the slab's in HSE06-D3(BJ), plus the named method's less HSE06-D3(BJ)'s on H5AsCl2O2Si, which is cut from each structure around the reacting atoms, with H on its 4 cut bonds. A gas is its own cluster. Those runs are PySCF's, all-electron and scalar-relativistic (X2C), with density fitting and no counterpoise correction. The functionals are in x2c-TZVPPall with added diffuse functions, and the VV10 and rVV10 terms are evaluated on densities that were converged without them. CCSD(T) is on restricted Hartree–Fock orbitals in x2c-TZVPPall, with a frozen core, and without the empty natural orbitals that MP2 and HSE06 hardly fill. MP2 adds those orbitals and the step to x2c-QZVPPall with diffuse functions, without extrapolating. Whatever the cluster leaves out, such as most of a molecule's binding by dispersion, stays the hybrid's. As a test of the cut, the change from r²SCAN+rVV10 to HSE06-D3(BJ) in the barrier differs by 0.06 eV between cluster and slab, or 5% of that value. In six other cases, ωB97M-V's values on a cluster lay a mean 0.07 eV (6%) from its values on the whole slab in our DFT code, mostly binding more, and 0.19 eV (25%) for one adsorption.", "zero_point_terms": "They are harmonic, from the vibrations of 7 atoms at and around the reacting bonds, with all the others held. Each is for r²SCAN+rVV10's own states, and needn't suit a method whose value is between others. DFT's are from central differences of 0.03 Å, which soften the turning of an X–H, so that a free H₂'s or HF's reads up to about 200i cm⁻¹. "}, "known_errors": ["This sort of step missed our check against measurements. Against 4 measured apparent activation energies, of silanes with silica's OH and of water with Al–CH₃, with zero-point terms added, r²SCAN+rVV10 was off by 0.27 eV on average (31% of their mean size), and too low in 2. On the same structures the error was 0.26 eV (30%) in HSE06-D3(BJ), 0.28 eV (33%) in rev-vdW-DF2, 0.48 eV (56%) in RPBE. Of 5 differences over 0.3 eV between those cases, r²SCAN+rVV10 had the right sign in 3, and was off by 0.45 eV (55%) on average. One reference was measured in supercritical CO₂, and one is our slope through two measured rates. No barrier of a metal precursor, or on a nitride, was checked. As a rough test of energies, one molecule's ligand exchanges in r²SCAN+rVV10 released this share of a whole cycle's measured heat, which includes the film's condensation: 72% for Al₂O₃. These checks, and any counts of repeated searches, are from calculations in our DFT code, another code. On our DFT code's structures for 81 cases, VASP's barriers and energies differed from that code's by a mean 0.016 eV in r²SCAN+rVV10 (1.4% of their mean size), by 0.009 eV or less in HSE06-D3(BJ) and RPBE (under 1%), and by 0.031 eV in rev-vdW-DF2 (3%). In the 38 quickest of 64 cases that were repeated whole, r²SCAN+rVV10's values differed by a median 0.013 eV (1%). But three of those searches ended with another path or site, and had values up to fourfold, or 1.5 eV, apart.", "In 97 random steps of this kind, searched with one potential, a second search with twice the tries found a path more than 0.1 eV lower, or one with no barrier, in 16, where barriers averaged 0.9 eV. Three slower ones hadn't ended, and neither search can find a mechanism that wasn't among its routes.", "In our DFT code, a finer k-mesh moved barriers and reaction energies by under 0.01 eV on average (under 1%), and by 0.17 eV at most.", "Energies are electronic ones, extrapolated to no smearing, with no zero-point, thermal or entropy terms and no spin–orbit coupling. They hold for this slab and coverage, and the slab's size wasn't varied for this case."], "reacting_bonds": {"site_and_mechanism": "at an OH bonded to one Si, with that group's own hydrogen", "bonds_to_form": ["H97–Cl102", "As101–O96"], "bonds_to_break": ["O96–H97", "As101–Cl102"]}, "outcome": "Two saddles were found on the path.", "values": [{"quantity": "barrier", "definition": "The energy of saddle 2 less that of the surface before the step. It's the path's largest rise from a minimum to a later saddle.", "eV": {"r²SCAN+rVV10": 1.31, "CCSD(T) on a cluster": 1.55, "HSE06-D3(BJ)": 1.45, "rev-vdW-DF2": 1.27, "RPBE": 1.4, "ωB97M-V on a cluster": 1.51}, "agreement": "The slab's 3 methods with dispersion span 0.18 eV, or 14% of r²SCAN+rVV10's value.", "zero_point_term_to_add_eV": {"r²SCAN+rVV10": -0.11}}, {"quantity": "reverse barrier", "definition": "The energy of saddle 2 less that of the path's end. It's the largest such rise on the way back from the path's end.", "eV": {"r²SCAN+rVV10": 0.59, "CCSD(T) on a cluster": 0.89, "HSE06-D3(BJ)": 0.67, "rev-vdW-DF2": 0.54, "RPBE": 0.67, "ωB97M-V on a cluster": 0.8}, "agreement": "The slab's 3 methods with dispersion span 0.13 eV, or 22% of r²SCAN+rVV10's value.", "zero_point_term_to_add_eV": {"r²SCAN+rVV10": -0.02}}, {"quantity": "reaction energy", "definition": "The energy of the products apart less that of the surface before the step. It's negative where the step releases energy. The surface after was relaxed from this path's end, and may not be in its lowest form.", "eV": {"r²SCAN+rVV10": 0.88, "CCSD(T) on a cluster": 0.79, "HSE06-D3(BJ)": 0.93, "rev-vdW-DF2": 0.86, "RPBE": 0.61, "ωB97M-V on a cluster": 0.85}, "agreement": "The slab's 3 methods with dispersion agree on the sign, and span 0.07 eV, or 8% of r²SCAN+rVV10's value. RPBE, without dispersion, has the same sign as r²SCAN+rVV10.", "zero_point_term_to_add_eV": {"r²SCAN+rVV10": -0.14}}, {"quantity": "reaction energy to the lowest product found", "definition": "The same equation's energy, to the lowest product of a separate search over sites and conformers, which a learned potential proposed and DFT relaxed. No path to that product was calculated. This case's series take this value. Its route or site, before it relaxed: at an OH bonded to one Si, with that group's own hydrogen. In it O96 is bonded to Si72 and As101; As101 is bonded to O100, O96 and Cl102. It's the lower of the two in r²SCAN+rVV10, but in RPBE the product of the plain reaction energy lies lower.", "eV": {"r²SCAN+rVV10": 0.72, "HSE06-D3(BJ)": 0.79, "rev-vdW-DF2": 0.73, "RPBE": 0.65}, "agreement": "The slab's 3 methods with dispersion agree on the sign, and span 0.07 eV, or 10% of r²SCAN+rVV10's value. RPBE, without dispersion, has the same sign as r²SCAN+rVV10."}, {"quantity": "reaction energy before anything leaves", "definition": "The energy of the path's end less that of the surface before the step.", "eV": {"r²SCAN+rVV10": 0.71, "CCSD(T) on a cluster": 0.66, "HSE06-D3(BJ)": 0.78, "rev-vdW-DF2": 0.73, "RPBE": 0.73, "ωB97M-V on a cluster": 0.71}, "agreement": "The slab's 3 methods with dispersion agree on the sign, and span 0.07 eV, or 10% of r²SCAN+rVV10's value. RPBE, without dispersion, has the same sign as r²SCAN+rVV10.", "zero_point_term_to_add_eV": {"r²SCAN+rVV10": -0.08}}, {"quantity": "desorption energy of what leaves", "definition": "The energy of the products apart less that of the path's end. It includes the surface's relaxation afterwards, and no barrier to it was searched for.", "eV": {"r²SCAN+rVV10": 0.17, "CCSD(T) on a cluster": 0.13, "HSE06-D3(BJ)": 0.15, "rev-vdW-DF2": 0.12, "RPBE": -0.12, "ωB97M-V on a cluster": 0.15}, "agreement": "The slab's 3 methods with dispersion agree on the sign, and span 0.05 eV, or 29% of r²SCAN+rVV10's value. RPBE, without dispersion, has the opposite sign to r²SCAN+rVV10.", "zero_point_term_to_add_eV": {"r²SCAN+rVV10": -0.05}}], "rate_constants": {"about": "log₁₀ of rates in s⁻¹ over one saddle at one site, by harmonic transition-state theory. Each takes its method's energies, and r²SCAN+rVV10's quantum vibrations of the atoms that the zero-point terms cover, with those under 50 cm⁻¹ raised to that. The spread is that of the methods with dispersion. It isn't the whole error, since tunnelling, other paths, anharmonic motion and the other atoms' entropy are left out. None is given where a barrier is too low for the theory, or from a molecule that the method binds by under 3kT. They haven't been checked against measurements, and aren't rates of growth or etching.", "tables": [{"of": "From the surface before the step over saddle 2.", "rates": [{"celsius": 100, "log10_per_second": {"r²SCAN+rVV10": -4.2, "CCSD(T) on a cluster": -7.4, "HSE06-D3(BJ)": -6.1, "rev-vdW-DF2": -3.8, "RPBE": -5.5, "ωB97M-V on a cluster": -6.9}, "spread_in_decades": 3.6}, {"celsius": 200, "log10_per_second": {"r²SCAN+rVV10": -0.8, "CCSD(T) on a cluster": -3.4, "HSE06-D3(BJ)": -2.3, "rev-vdW-DF2": -0.5, "RPBE": -1.8, "ωB97M-V on a cluster": -2.9}, "spread_in_decades": 2.9}, {"celsius": 300, "log10_per_second": {"r²SCAN+rVV10": 1.4, "CCSD(T) on a cluster": -0.7, "HSE06-D3(BJ)": 0.2, "rev-vdW-DF2": 1.7, "RPBE": 0.6, "ωB97M-V on a cluster": -0.3}, "spread_in_decades": 2.4}, {"celsius": 400, "log10_per_second": {"r²SCAN+rVV10": 3.0, "CCSD(T) on a cluster": 1.2, "HSE06-D3(BJ)": 1.9, "rev-vdW-DF2": 3.2, "RPBE": 2.3, "ωB97M-V on a cluster": 1.5}, "spread_in_decades": 2.0}]}, {"of": "Backwards from the path's end over saddle 2. The molecule can desorb instead, so this doesn't rank gases by how readily they react.", "rates": [{"celsius": 100, "log10_per_second": {"r²SCAN+rVV10": 4.2, "CCSD(T) on a cluster": null, "HSE06-D3(BJ)": 3.2, "rev-vdW-DF2": null, "RPBE": null, "ωB97M-V on a cluster": null}}]}]}, "notes": ["HSE06-D3(BJ)'s exact exchange is on VASP's coarser grid (PRECFOCK = Fast). "], "states": {"about": "All of these are r²SCAN+rVV10's, unless a key names another method. An atom's number is its place in the cell, and a bonded neighbour is any atom within about 1.3 times the sum of the covalent radii, which at a saddle can be a mere contact. Energies count from the surface before the step, with any arriving gas far away. An imaginary wavenumber is from DFT's curvature along a direction that the optimiser's model gave, so its size is roughly a lower limit. Stiff vibrations are the harmonic ones above 1300 cm⁻¹, of the atoms around the reacting bonds alone. A slab's gap and edges are those of the whole thin slab at its k-points, surface states and underside included, so they aren't the material's own. Where a molecule has no bound empty level, its LUMO is a state of its box. The dipole is the whole cell's, and is positive where its positive end is on top. Bader's charges are from VASP's smooth valence density, in basins that critic2 found, and in tests lay up to 0.23 e from those of our DFT code (about 6% of Si's, and 10% of H's). ", "in_order": [{"state": "the surface before the step", "is": "a minimum", "energy_eV": 0.0, "lengths_Å": {"H97–Cl102": 3.02, "As101–O96": 4.24, "O96–H97": 0.97, "As101–Cl102": 2.2}, "stiff_vibrations_per_cm": [3682], "bonded_neighbours_Å": {"O96": "H97 0.97, Si72 1.63", "H97": "O96 0.97", "As101": "O100 1.78, Cl103 2.17, Cl102 2.20", "Cl102": "As101 2.20"}, "bader_charges_e": {"O96": -1.47, "H97": 0.67, "As101": 1.55, "Cl102": -0.47}, "gap_eV": {"r²SCAN+rVV10": 5.02, "HSE06-D3(BJ)": 6.13}, "band_edges_from_the_vacuum_eV": {"r²SCAN+rVV10": {"highest_filled": -8.01, "lowest_empty": -2.99}, "HSE06-D3(BJ)": {"highest_filled": -8.78, "lowest_empty": -2.65}}, "dipole_e_Å": -0.38}, {"state": "the path's start", "is": "a minimum", "energy_eV": 0.0, "lengths_Å": {"H97–Cl102": 3.36, "As101–O96": 2.83, "O96–H97": 0.98, "As101–Cl102": 2.24}}, {"state": "saddle 1", "is": "a saddle", "energy_eV": 1.06, "lengths_Å": {"H97–Cl102": 2.72, "As101–O96": 2.2, "O96–H97": 1.01, "As101–Cl102": 2.43}, "angles_deg": {"O96–H97–Cl102": 95, "As101–Cl102–H97": 64, "H97–O96–As101": 111, "Cl102–As101–O96": 80}, "stiff_vibrations_per_cm": [2869], "bonded_neighbours_Å": {"O96": "H97 1.01, Si72 1.65, As101 2.20", "H97": "O96 1.01", "As101": "O100 1.86, O96 2.20, Cl103 2.20, Cl102 2.43", "Cl102": "As101 2.43"}, "bader_charges_e": {"O96": -1.45, "H97": 0.71, "As101": 1.57, "Cl102": -0.57}, "gap_eV": {"r²SCAN+rVV10": 3.53, "HSE06-D3(BJ)": 4.36}, "dipole_e_Å": -0.83}, {"state": "intermediate 1", "is": "a minimum", "energy_eV": 1.05, "lengths_Å": {"H97–Cl102": 2.72, "As101–O96": 2.08, "O96–H97": 1.02, "As101–Cl102": 2.46}}, {"state": "saddle 2", "is": "a saddle", "energy_eV": 1.31, "lengths_Å": {"H97–Cl102": 1.67, "As101–O96": 1.97, "O96–H97": 1.13, "As101–Cl102": 2.76}, "angles_deg": {"O96–H97–Cl102": 147, "As101–Cl102–H97": 56, "H97–O96–As101": 91, "Cl102–As101–O96": 67}, "imaginary_wavenumber_per_cm": 286, "stiff_vibrations_per_cm": [1633], "bonded_neighbours_Å": {"O96": "H97 1.13, Si72 1.68, As101 1.97", "H97": "O96 1.13, Cl102 1.67", "As101": "O100 1.81, O96 1.97, Cl103 2.18, Cl102 2.76", "Cl102": "H97 1.67, As101 2.76"}, "bader_charges_e": {"O96": -1.38, "H97": 0.6, "As101": 1.67, "Cl102": -0.62}, "gap_eV": {"r²SCAN+rVV10": 4.24, "HSE06-D3(BJ)": 5.12}, "dipole_e_Å": -0.78}, {"state": "the path's end", "is": "a minimum", "energy_eV": 0.71, "lengths_Å": {"H97–Cl102": 1.3, "As101–O96": 1.79, "O96–H97": 2.84, "As101–Cl102": 3.42}, "stiff_vibrations_per_cm": [2709], "bonded_neighbours_Å": {"O96": "Si72 1.64, As101 1.79", "H97": "Cl102 1.30", "As101": "O100 1.78, O96 1.79, Cl103 2.23, Si72 2.92, Si79 2.95", "Cl102": "H97 1.30"}, "bader_charges_e": {"O96": -1.4, "H97": 0.36, "As101": 1.71, "Cl102": -0.37}, "gap_eV": {"r²SCAN+rVV10": 5.13, "HSE06-D3(BJ)": 6.06}, "dipole_e_Å": -0.6}, {"state": "the surface after the step", "is": "a minimum", "lengths_Å": {"As101–O96": 1.82}, "bonded_neighbours_Å": {"O96": "Si72 1.65, As101 1.82", "As101": "O100 1.78, O96 1.82, Cl103 2.18, Si79 2.94, Si72 2.97"}, "bader_charges_e": {"O96": -1.41, "As101": 1.7}, "gap_eV": {"r²SCAN+rVV10": 5.49, "HSE06-D3(BJ)": 6.42}, "band_edges_from_the_vacuum_eV": {"r²SCAN+rVV10": {"highest_filled": -8.06, "lowest_empty": -2.57}, "HSE06-D3(BJ)": {"highest_filled": -8.66, "lowest_empty": -2.24}}, "dipole_e_Å": -0.47}, {"state": "the leaving gas", "is": "a molecule of HCl", "lengths_Å": {"H97–Cl102": 1.28}, "stiff_vibrations_per_cm": [2971], "bonded_neighbours_Å": {"H97": "Cl102 1.28", "Cl102": "H97 1.28"}, "bader_charges_e": {"H97": 0.3, "Cl102": -0.3}, "homo_lumo_gap_eV": {"r²SCAN+rVV10": 7.8, "HSE06-D3(BJ)": 8.31}}]}, "structures": {"about": "Positions in Å of the reacting groups and the atoms that hold them, with the vacuum along +z. The slab is periodic in its plane, so two bonded atoms may be printed a cell apart. The minima and saddles are r²SCAN+rVV10's.", "the path's start": "Si72 8.23 6.47 14.73; Si79 11.20 6.61 14.85; O96 8.40 5.16 15.66; H97 7.77 4.42 15.73; O100 11.31 5.34 15.88; As101 10.56 5.30 17.49; Cl102 10.22 3.09 17.60; Cl103 12.42 5.32 18.63", "saddle 1": "Si72 8.28 6.52 14.71; Si79 11.20 6.63 14.86; O96 8.53 5.18 15.65; H97 7.89 4.41 15.76; O100 11.14 5.38 15.87; As101 9.98 5.23 17.31; Cl102 8.02 4.38 18.47; Cl103 10.90 3.28 17.72", "saddle 2": "Si72 8.26 6.65 14.73; Si79 11.20 6.67 14.83; O96 8.41 5.39 15.82; H97 7.63 5.24 16.63; O100 11.08 5.41 15.85; As101 9.84 5.35 17.17; Cl102 7.33 5.07 18.26; Cl103 10.10 3.20 17.45", "the path's end": "Si72 8.28 6.49 14.70; Si79 11.19 6.70 14.86; O96 8.54 5.17 15.63; H97 6.47 4.11 17.26; O100 11.13 5.51 15.98; As101 9.67 5.35 17.00; Cl102 6.51 4.96 18.24; Cl103 10.01 3.20 17.48"}, "run_times": ["search for the lowest product with the learned potential PET-MAD and D3(BJ), 2 runs (103 to 105 atoms): 512 to 732 s each on 16 vCPUs (AMD EPYC).", "first guesses at the step's saddles with the learned potential PET-MAD and D3(BJ), 2 runs (103 to 105 atoms): 527 to 546 s each on 16 vCPUs (AMD EPYC).", "relaxations with a learned potential, and not DFT, 2 runs (101 to 103 atoms): 23 to 56 s each on one shared H100.", "checks of the proposed structures with the learned potential PET-MAD and D3(BJ), 3 runs (103 to 105 atoms): 33 to 125 s each on 8 vCPUs (AMD EPYC, Intel Xeon).", "search for the step's paths with the learned potential PET-MAD and D3(BJ) (103 atoms): 3,853 s on 16 vCPUs (AMD EPYC).", "searches for saddles and their ends with a learned potential, and not DFT, 3 runs (103 atoms): 19 to 158 s each on one shared H100.", "single points of a molecule or a capped cluster in HSE06-D3(BJ), ωB97M-V, r²SCAN+rVV10, in a triple-zeta basis, in PySCF, 6 runs (2 to 11 atoms): 6 to 76 s each on 8 vCPUs (Intel Xeon).", "CCSD(T) of a molecule or a capped cluster in a triple-zeta basis, with MP2 in a quadruple-zeta one, in PySCF, 4 runs (11 atoms): 131 to 226 s each on 16 vCPUs (AMD EPYC, Intel Xeon).", "CCSD(T) of a molecule or a capped cluster in a triple-zeta basis, with MP2 in a quadruple-zeta one, in PySCF, 2 runs (2 to 9 atoms): 5 to 104 s each on 8 vCPUs (Intel Xeon)."]}